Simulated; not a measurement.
{"formula": "Ba2AcNpN4", "space_group": "P2/m", "property": "band gap", "method": {"name": "HSE06, without phonons or spin–orbit coupling", "program": "dft", "known_error": "In our tests HSE06 left no gap in two magnets that are measured to have one of about 1 eV or more."}, "notes": ["The calculation keeps the crystal's symmetry, so it could miss a gap that needs orbitals or charges to order, or atoms to pair.", "The remaining notes are on the crystal's structure and ground state.", "A partly filled 5f shell has several states in r²SCAN, and a calculation can end in one that is up to 0.1 eV per atom above the lowest, with another gap and another ranking of the magnetic orders. In our tests, r²SCAN's volumes for metals with moments on uranium, plutonium or americium ran from 6% too small to 15% too large.", "The ground state's moments on neptunium are the spins alone, without the orbital moments that spin–orbit coupling brings. The real moments on neptunium, and their order, may be quite different, and in many such metals they vanish.", "DFT can miss strong correlation in the 5f bands of neptunium, so the real states at the Fermi level may be quite different.", "r²SCAN can give a metal moments that are too large, or that the real one lacks, and can choose the wrong order."], "caution": "Some of these results are doubtful; see the notes after them.", "values": {"band_gap_eV": 0.0}, "structure": {"cell": {"a": 6.52, "b": 3.763, "c": 6.761, "beta": 109.67}, "sites": [["Ba", "1a", 0, 0, 0], ["Ba", "1e", 0.5, 0.5, 0], ["Ac", "1f", 0, 0.5, 0.5], ["Np", "1g", 0.5, 0, 0.5], ["N", "2m", 0.2927, 0, 0.6795], ["N", "2n", 0.2853, 0.5, 0.3012]], "relaxed_in": "r²SCAN", "starting_structure": "a calculated one from the Alexandria database"}, "ground_state": {"method": "r²SCAN", "program": "dft", "energy_above_hull_meV_per_atom": 91, "band_gap_eV": 0.0, "band_gap_with_spin_orbit_eV": 0.0, "magnetic_order": "ferromagnetic", "kind_of_order_is_decided_in_this_method": false}, "notes_on_the_results": {"notes": ["It isn't counted as a half-metal in HSE06: the majority spin has a gap of 0.16 eV, but the Fermi level lies at or beyond its lower edge.", "HSE06's state is the lower of two that were found with the d or f orbitals filled differently, by 5 meV per atom.", "The remaining notes are on the crystal's structure and ground state.", "The magnetic order is undecided, since the lowest states are too close to rank with confidence."]}, "run_times": {"this_property": ["HSE06 single point with band energies, 3 runs (8 atoms, 96 k-points, bands at 5 k-points, spin-polarised): 7.5 to 8.9 min each on 16 vCPUs, summing to 25 min.", "PBEsol+U single point, 3 runs (8 atoms, 16 k-points, spin-polarised): 4 to 7 s each on 4 vCPUs (AMD EPYC), summing to 17 s.", "PBEsol+U search for the lowest filling of the orbitals (8 atoms, 16 k-points, spin-polarised, light settings): 6 s on 4 vCPUs (AMD EPYC).", "HSE06 single point with band energies, with its SCF unconverged, 2 runs (8 atoms, 96 k-points, bands at 5 k-points, spin-polarised): 38 s to 2.8 min each on 16 vCPUs.", "Together these used 7.5 vCPU-hours."]}}